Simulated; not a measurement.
{"formula": "Si3N4", "space_group": "P31c", "property": "point defect", "of": {"defect": "Ge on Si's site", "site": ["Si", "6c", 0.082, 0.5125, 0]}, "method": {"name": "r²SCAN supercell at one k-point, searched from several starting structures in PBEsol, corrected for its size, and set against HSE06's band edges, with the energies of the states that are stable or nearly so from a larger supercell of 168 atoms", "program": "VASP 6.6.1, with our DFT code for the band edges and the permittivity, and pydefect 0.10.1 for the correction", "known_error": "This sort of defect wasn't checked systematically, but donors' levels deeper than 0.1 eV were 0.4 eV from measured ones on average, and anion vacancies' 0.6 eV; formation energies were 0.5 eV off for Schottky and Frenkel pairs, nearly all in halides, and a like calculation of neutral oxygen vacancies was 0.8 eV off; those tests had no larger supercell."}, "notes": ["An electron that might trap itself beside it wasn't sought. Only the nearest neighbours are listed, so longer bonds may be left out. An element's sites are numbered in the order in which the structure lists them. HSE06 often makes so wide a gap too narrow, by a few tenths of an eV or, in the widest, by over 2 eV, so levels may lie further from one edge or both than is given, and one just inside the true gap may be missed. The edges' error also passes into the formation energies of charged states, and of those with a shallow or localised carrier.", "The remaining notes are on the crystal's structure and ground state.", "The gap in r²SCAN is typically 20 to 30% too narrow, by our tests."], "caution": "Some of these results are doubtful; see the notes after them.", "structure": {"cell": {"a": 7.752, "c": 5.62}, "sites": [["Si", "6c", 0.082, 0.5125, 0], ["Si", "6c", 0.0863, 0.8329, 0.2921], ["N", "2a", 0, 0, 0.2927], ["N", "2b", "1/3", "2/3", 0.9444], ["N", "6c", 0.0034, 0.6852, 0.0386], ["N", "6c", 0.0455, 0.3902, 0.2727]], "relaxed_in": "r²SCAN", "starting_structure": "a calculated one from the Materials Project"}, "values": {"host_band_gap_eV": 6.13, "stable_charges": [0, -2], "transition_levels": [{"charges": "0/-2", "above_valence_band_eV": 4.95, "below_conduction_band_eV": 1.18}], "formation_energy_with_fermi_level_at_valence_band_top_eV": {"0": 1.16, "-1": 6.88, "-2": 11.05}, "formation_energy_with_fermi_level_in_mid_gap_eV": 1.16, "growth_for_these_energies": {"favours_the_defect": "most", "chemical_potentials_from_elements_at_0_K_eV": {"Ge": 0.0, "Si": -1.61}, "in_equilibrium_with": ["elemental Ge", "N₂ gas at 1000 K and 1 bar"]}}, "ground_state": {"method": "r²SCAN", "program": "our DFT code", "energy_above_hull_meV_per_atom": 0, "magnetic_order": "none"}, "notes_on_the_results": {"notes": ["Charges from +2 to −2 were calculated, in a supercell of 84 atoms whose images lie 9.6 Å apart. There, at one mean-value k-point, away from Γ, VASP relaxed 75 defect structures with PBEsol, and then, with r²SCAN, the best at each charge that the defect held. A relaxation stops, often at its first step in the second functional, once it is predicted to gain under 4 meV more in the first or 8 meV in the second, and that gain is counted. One that runs out of steps may have up to 50 meV left. The size correction (after Kumagai and Oba) uses a static permittivity of 7.6 to 7.8 by axis. Each of two sites of Si had its own search through the charges. The numbers here are for the site Si1, on which the defect costs least in r²SCAN, to within 0.1 eV, in mid-gap.", "Aligned by the mean electrostatic potential, HSE06's valence-band top lies 0.70 eV below r²SCAN's, and its conduction-band bottom 0.10 eV above r²SCAN's, whose gap is 5.33 eV with the supercell's settings. Unless it is said below, a deep level stays put while those edges move, so its depth changes by that edge's shift.", "With r²SCAN, VASP also relaxed the states that are stable or nearly so in a larger supercell, of 168 atoms whose images lie 13.4 Å apart, and corrected them likewise. That changed their energies by +0.01 eV at +1 with the hole trapped, 0.00 eV at 0, −0.01 eV at −1 and −0.09 eV at −2. The results include those changes, while the structures and any other state's energy are the first cell's. Counting from the valence-band top, the first cell alone gave (+1/0) at 0.04 eV; (0/−2) at 4.99 eV. Not all of that is settled.", "The level (0/−2) takes more than one electron at once (negative U), and there the charge −1 lies 0.78 eV higher.", "At a charge of 0, it has 4 N at 1.84 Å, where Si had 4 N at 1.74 Å. At a charge of −2, it has 3 N at 1.99 to 2.03 Å, where Si had 4 N at 1.74 Å (of which 1 N is now 3.47 Å away), and lies 1.6 Å off the site. At a charge of +1 the defect has the localised hole. 63% of its orbital is on one N, with 14% in all on two more N nearby. The first N's 2 bonds to Si, of 1.72 Å, lengthen by 0.07 Å, and its bond to Ge, of 1.83 Å, lengthens by 0.07 Å.", "The levels on the other site are only for information, and are from r²SCAN's energies in the first supercell, counted from HSE06's valence-band top. On Si2 it costs 0.11 eV more in mid-gap, and has (0/−2) at 5.37 eV; (−2/−4) at 5.50 eV.", "These further numbers aren't settled. The distortion that traps the hole costs 0.73 eV, so that its light would peak at 5.37 eV.", "A hole traps itself beside it by 0.03 eV, and in the perfect crystal by perhaps 0.29 eV, so the defect hardly binds it, and the energy and levels at a charge of +1 aren't counted.", "These numbers aren't settled, and are only for information. With the Fermi level at the valence-band top, the formation energy came out at 3.77 eV at a charge of +2 and 1.13 eV at +1. A localised carrier's energy is from an orbital of the distorted cell without it, and moves with its band edge from r²SCAN to HSE06. Counted from the valence-band top, the runs put the level (+1/0) at 0.03 eV.", "N₂ is taken as no richer than at 1000 K and 1 bar, and all else is at 0 K. With the Fermi level less than 0.61 eV below the conduction-band bottom its energy is below zero, so it would form until it had pushed the Fermi level back.", "Another form of this crystal is 3 meV per atom lower, so this one may be unstable to a distortion that this supercell can't hold.", "The functionals r²SCAN and HSE06 agree that this defect can turn negative (an acceptor level), and that it is stable at a charge of 0 and −2. A level counts here however deep it is, and needn't dope the crystal. Further charges may be stable in HSE06. The defect has no settled list of charges in DD-RSH-CAM. The one level that can be compared is (0/−2): r²SCAN, HSE06 and DD-RSH-CAM put it 81%, 81% and 81% of the way up their gaps, and differ by under 1% of the gap. Levels that aren't settled in DD-RSH-CAM are left out of this comparison, and the functionals may differ more on those. These results aren't independent: each hybrid starts from r²SCAN's structures and spins and tries no other charge, and r²SCAN takes HSE06's band edges.", "Across a series of dopants on Si's site in this crystal, r²SCAN, HSE06 and DD-RSH-CAM mostly agree on the trend of the levels that all three give as values. Among 11 dopants, 38 pairs of those levels have the same charges and lie at least 5% of the gap apart in some functional, and all three put 37 of these pairs in the same order. That leaves out any level that one of them doesn't settle, on which they may agree less. On whether a dopant can turn positive, negative, both or neither anywhere in the gap, they agree for 6 of the 7 whose stable charges all three give."]}, "run_times": {"this_property": ["Our DFT code, r²SCAN single point (28 atoms, 36 k-points): 8 s on 4 vCPUs (AMD EPYC).", "Our DFT code, HSE06 single point with band energies (28 atoms, 24 k-points, bands at 1 k-point): 51 s on 16 vCPUs (AMD EPYC).", "Our DFT code, r²SCAN single point with band energies (28 atoms, 80 k-points, bands at 4 k-points): 10 s on 4 vCPUs (AMD EPYC).", "Our DFT code, r²SCAN DFPT Γ-point phonons, permittivity and Born charges with their ground state (28 atoms, 36 k-points, further k-points of its own for the field's response): 52 s on 16 vCPUs (AMD EPYC).", "pydefect, finite-size charge corrections, 82 runs: 2 to 6 s each on 4 vCPUs (AMD EPYC), summing to 3.3 min.", "Its runs, timed or not, include those on the perfect crystal, and any on an element, but not those behind its hull of competing phases."]}}